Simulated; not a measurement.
{"material": "amorphous Al₀.₉Si₀.₁O₁.₅₅ on GaAs", "family": "amorphous insulators on silicon, germanium and other cubic channels", "design": {"channel": "GaAs", "host": "Al", "guest": "Si", "share": 0.1, "nitrogen": 0}, "what": "one periodic stack of amorphous Al₀.₉Si₀.₁O₁.₅₅ and GaAs(001), with two interfaces", "formula": "Al54Ga48As40O105Si6", "method": "A stack is periodic, with two abrupt interfaces on GaAs(001), and has no native oxide, interlayer, hydrogen or fixed charge. Both of the channel's faces end in Ga. The insulator has just enough extra anions to take the electrons of the faces' cut bonds. The insulator was melted and quenched between the faces by the learned potential PET-MAD, with every mass set to 25 u, under restraints that keep the channel whole, its back bonds free of anions, the anions apart and the film unpolarised. Then r²SCAN relaxed it for up to about eight steps at one k-point, with the channel's inner planes held, and lined up the two sides by the potentials at their atoms. The insulator's edges are medians over 6 cells of the glass alone, which PET-MAD quenched and r²SCAN relaxed. They are from PBE0 with 1/ε∞ of exact exchange, in one snapshot of PET-MAD's zero-point and 300 K vibrations. The channel's edges are HSE06's at r²SCAN's lattice, with the valence edge raised as spin–orbit coupling raises r²SCAN's. The code is our DFT code, but for the channel's lattice and spin–orbit shift and the glass's ε∞, which are VASP's.", "check_against_measurements": {"summary": "This method failed its check, against internal photoemission from one group on 12 channels and photoemission from seven groups on silicon. Between channels, a change in the insulator's conduction edge over the channel's valence edge was 0.68 eV off (root mean square), where 0.5 was allowed and predicting no change gives 0.70. A change of insulator was 0.69 eV off for electrons, against 0.64, and 0.87 for holes, against 0.92. Without silica, both were about twice as far off as predicting no change. Against internal photoemission, the conduction edges of insulators other than silica lay 0.5 eV too low on silicon, on average, and 0.5 eV too high on germanium. Barriers for holes were 0.7 eV too high on average, and Al₂O₃'s and HfO₂'s on silicon 0.9 to 2.3 eV too high. Nine of the alloy channels weren't compared, SiGe among them. The channel's gap, which the barrier for electrons subtracts, is unchecked, as are the density, the permittivity and the bonds.", "properties": {}}, "caveats": ["The potential feels no long-range field, and it sets where the ions near the interface end up, and so the interface's dipole. Melting eight pairs again in r²SCAN moved their mean barriers by up to 0.7 eV, and the standard errors leave that out.", "A stack has a gap if r²SCAN gives it over 0.3 eV at its one k-point. The others are averaged in, and the mean is unsound if they are the majority.", "By our own rule, a cell is partly crystallised if its cations' strongest Bragg peak is over half a perfect crystal's. Glassy ones have 0.15 to 0.4 of it, and some lie between.", "The hybrid's gaps of these glasses can miss those of real films by about 2 eV either way. Silica's is 9.9 eV against a measured 8.9 (Afanas'ev and Stesmans, 2000)."], "against_photoemission": "This very pair wasn't compared. In the check's Al₂O₃ on GaAs, the insulator's conduction edge over the channel's valence edge is 0.12 eV below one group's measured value, and the barrier for holes is 1.19 eV above what follows from that group's gap of the insulator. This design may miss by another amount.", "this_stack": {"electron_barrier_ev": 2.499, "hole_barrier_ev": 3.77, "r2scan_gap_at_one_k_point_ev": 1.762}, "mean_of_all_stacks": {"electron_barrier_ev": 2.33, "hole_barrier_ev": 3.939, "percent_with_a_gap": 100.0}, "partly_crystallised": false, "strongest_bragg_peak_of_the_cations": 0.204, "mean_atom_of_the_channel_faces": {"bonds_to_insulator_anions": 2.0, "bonds_to_insulator_cations": 0.312, "bonds_along_the_face": 0.0, "share_with_under_four_bonds": 0.0}, "largest_force_left_ev_angstrom": 0.068, "quench_ps": 13.8, "structure_from_learned_potential": {"lattice_angstrom": [[11.336, 0.0, 0.0], [0.0, 11.336, 0.0], [0.0, 0.0, 32.146]], "sites_fractional": [["Ga", 0.0367, 0.0368, 0.4545], ["Ga", 0.2551, 0.2455, 0.4373], ["Ga", 0.0081, 0.5146, 0.4367], ["Ga", 0.2218, 0.7315, 0.4375], ["Ga", 0.5238, 0.0079, 0.4361], ["Ga", 0.7372, 0.2586, 0.4481], ["Ga", 0.5245, 0.5357, 0.435], ["Ga", 0.7325, 0.7486, 0.4462], ["As", 0.1244, 0.3723, 0.397], ["As", 0.3857, 0.1256, 0.3952], ["As", 0.1195, 0.8883, 0.4012], ["As", 0.3709, 0.629, 0.3944], ["As", 0.6336, 0.3846, 0.3969], ["As", 0.875, 0.1284, 0.4051], ["As", 0.6317, 0.8718, 0.3942], ["As", 0.8689, 0.6352, 0.3987], ["Ga", 0.9929, 0.245, 0.3546], ["Ga", 0.2489, 0.9969, 0.3536], ["Ga", 1.0, 0.7592, 0.355], ["Ga", 0.2516, 0.4989, 0.3521], ["Ga", 0.5082, 0.2579, 0.3523], ["Ga", 0.7603, 0.0068, 0.3542], ["Ga", 0.4981, 0.7501, 0.3513], ["Ga", 0.7553, 0.5063, 0.3522], ["As", 0.125, 0.125, 0.3086], ["As", 0.375, 0.375, 0.3086], ["As", 0.125, 0.625, 0.3086], ["As", 0.375, 0.875, 0.3086], ["As", 0.625, 0.125, 0.3086], ["As", 0.875, 0.375, 0.3086], ["As", 0.625, 0.625, 0.3086], ["As", 0.875, 0.875, 0.3086], ["Ga", 0.0, 0.0, 0.2645], ["Ga", 0.25, 0.25, 0.2645], ["Ga", 0.0, 0.5, 0.2645], ["Ga", 0.25, 0.75, 0.2645], ["Ga", 0.5, 0.0, 0.2645], ["Ga", 0.75, 0.25, 0.2645], ["Ga", 0.5, 0.5, 0.2645], ["Ga", 0.75, 0.75, 0.2645], ["As", 0.125, 0.375, 0.2204], ["As", 0.375, 0.125, 0.2204], ["As", 0.125, 0.875, 0.2204], ["As", 0.375, 0.625, 0.2204], ["As", 0.625, 0.375, 0.2204], ["As", 0.875, 0.125, 0.2204], ["As", 0.625, 0.875, 0.2204], ["As", 0.875, 0.625, 0.2204], ["Ga", 0.0, 0.25, 0.1763], ["Ga", 0.25, 0.0, 0.1763], ["Ga", 0.0, 0.75, 0.1763], ["Ga", 0.25, 0.5, 0.1763], ["Ga", 0.5, 0.25, 0.1763], ["Ga", 0.75, 0.0, 0.1763], ["Ga", 0.5, 0.75, 0.1763], ["Ga", 0.75, 0.5, 0.1763], ["As", 0.125, 0.125, 0.1322], ["As", 0.375, 0.375, 0.1322], ["As", 0.125, 0.625, 0.1322], ["As", 0.375, 0.875, 0.1322], ["As", 0.625, 0.125, 0.1322], ["As", 0.875, 0.375, 0.1322], ["As", 0.625, 0.625, 0.1322], ["As", 0.875, 0.875, 0.1322], ["Ga", 0.0033, 0.9983, 0.0866], ["Ga", 0.2485, 0.2516, 0.089], ["Ga", 0.9959, 0.5066, 0.0868], ["Ga", 0.2432, 0.7581, 0.0865], ["Ga", 0.4963, 0.0055, 0.088], ["Ga", 0.7461, 0.2569, 0.0864], ["Ga", 0.5048, 0.4977, 0.0859], ["Ga", 0.7533, 0.7483, 0.0895], ["As", 0.1255, 0.3825, 0.0456], ["As", 0.3631, 0.125, 0.0437], ["As", 0.123, 0.8793, 0.0352], ["As", 0.3829, 0.6414, 0.0459], ["As", 0.6269, 0.377, 0.0346], ["As", 0.8857, 0.1396, 0.0468], ["As", 0.6401, 0.8861, 0.0495], ["As", 0.8733, 0.6368, 0.0389], ["Ga", 0.018, 0.247, 0.9997], ["Ga", 0.2195, 0.0369, 0.9911], ["Ga", 0.9698, 0.7832, 0.9898], ["Ga", 0.2695, 0.4986, 0.0091], ["Ga", 0.4693, 0.2579, 0.9974], ["Ga", 0.7782, 0.0032, 0.0063], ["Ga", 0.519, 0.7652, 0.0059], ["Ga", 0.7307, 0.5406, 0.9921], ["O", 0.5518, 0.1515, 0.6267], ["O", 0.956, 0.776, 0.7975], ["O", 0.4926, 0.9279, 0.6025], ["Al", 0.4667, 0.7838, 0.5791], ["O", 0.2361, 0.4908, 0.6081], ["Al", 0.2276, 0.504, 0.698], ["O", 0.161, 0.0974, 0.699], ["Si", 0.8937, 0.7172, 0.5947], ["O", 0.6196, 0.6582, 0.9755], ["Al", 0.0233, 0.4592, 0.7514], ["Al", 0.6388, 0.6001, 0.6029], ["O", 0.9738, 0.3254, 0.733], ["O", 0.3852, 0.3979, 0.9825], ["Al", 0.2493, 0.2214, 0.7106], ["O", 0.9985, 0.0311, 0.6107], ["Al", 0.9028, 0.6396, 0.8054], ["O", 0.7439, 0.0098, 0.7739], ["O", 0.4153, 0.0935, 0.5368], ["O", 0.1128, 0.2501, 0.6111], ["O", 0.5906, 0.7702, 0.544], ["O", 0.9668, 0.6233, 0.5655], ["Si", 0.4797, 0.8707, 0.726], ["O", 0.3333, 0.8489, 0.558], ["O", 0.4209, 0.4847, 0.7569], ["O", 0.9807, 0.7194, 0.6384], ["O", 0.2767, 0.2596, 0.76], ["O", 0.6624, 0.028, 0.5576], ["O", 0.2785, 0.0082, 0.9385], ["O", 0.6437, 0.5351, 0.5512], ["Al", 0.4608, 0.6204, 0.8725], ["Al", 0.8796, 0.6415, 0.9098], ["O", 0.0767, 0.9412, 0.7604], ["O", 0.8114, 0.3184, 0.8909], ["O", 0.4555, 0.7276, 0.9149], ["O", 0.2018, 0.0758, 0.5518], ["Al", 0.3582, 0.1285, 0.9111], ["Al", 0.2963, 0.3972, 0.7795], ["O", 0.3689, 0.2822, 0.6158], ["O", 0.1809, 0.482, 0.7496], ["O", 0.4612, 0.9056, 0.7754], ["Al", 0.584, 0.0117, 0.7777], ["O", 0.3632, 0.5653, 0.6794], ["O", 0.7718, 0.6672, 0.6142], ["Al", 0.347, 0.605, 0.6244], ["O", 0.7704, 0.2119, 0.8173], ["O", 0.9342, 0.3249, 0.9608], ["Al", 0.6698, 0.3857, 0.5708], ["O", 0.5718, 0.2858, 0.5452], ["O", 0.1164, 0.1472, 0.976], ["Al", 0.8873, 0.068, 0.6433], ["O", 0.3639, 0.173, 0.8571], ["O", 0.0021, 0.5142, 0.8031], ["O", 0.2532, 0.7239, 0.6213], ["Si", 0.4536, 0.2244, 0.6511], ["Al", 0.2868, 0.7206, 0.5302], ["O", 0.8242, 0.3573, 0.5719], ["Al", 0.5448, 0.0052, 0.9487], ["Al", 0.5931, 0.932, 0.8676], ["O", 0.9548, 0.0169, 0.501], ["Al", 0.7754, 0.9168, 0.9246], ["Al", 0.4887, 0.753, 0.8014], ["Si", 0.0324, 0.8962, 0.8045], ["O", 0.5954, 0.8048, 0.8363], ["O", 0.1696, 0.6195, 0.5404], ["O", 0.4888, 0.7272, 0.7395], ["Al", 0.8098, 0.0441, 0.8245], ["O", 0.6751, 0.4258, 0.8351], ["O", 0.8231, 0.5148, 0.9388], ["O", 0.4742, 0.1523, 0.9522], ["O", 0.9537, 0.9992, 0.8259], ["Al", 0.6933, 0.5849, 0.8379], ["O", 0.8268, 0.3156, 0.4885], ["Al", 0.7541, 0.5105, 0.7347], ["Al", 0.4729, 0.5825, 0.7184], ["O", 0.145, 0.6215, 0.8685], ["Si", 0.8976, 0.3947, 0.9206], ["Al", 0.569, 0.1223, 0.5249], ["O", 0.2377, 0.7816, 0.911], ["O", 0.9193, 0.5556, 0.7207], ["O", 0.9998, 0.4709, 0.631], ["Al", 0.3277, 0.429, 0.933], ["Si", 0.7129, 0.2998, 0.8555], ["O", 0.6967, 0.0414, 0.959], ["Al", 0.964, 0.3308, 0.6063], ["O", 0.1256, 0.6117, 0.4566], ["O", 0.5702, 0.9883, 0.4893], ["O", 0.562, 0.038, 0.8307], ["Al", 0.0587, 0.9837, 0.7111], ["O", 0.4931, 0.4757, 0.4882], ["Al", 0.693, 0.2367, 0.7659], ["Al", 0.5429, 0.4436, 0.7939], ["O", 0.8744, 0.8368, 0.5688], ["O", 0.2211, 0.3553, 0.6804], ["O", 0.6097, 0.6526, 0.4664], ["Al", 0.5471, 0.616, 0.5181], ["Al", 0.6553, 0.8974, 0.5236], ["O", 0.5548, 0.1702, 0.7737], ["Al", 0.7535, 0.0216, 0.7127], ["Al", 0.3676, 0.8655, 0.9268], ["Al", 0.2327, 0.341, 0.6254], ["O", 0.4565, 0.9841, 0.8994], ["O", 0.4515, 0.8909, 0.9756], ["O", 0.1265, 0.6159, 0.6835], ["O", 0.5843, 0.2112, 0.474], ["Al", 0.3482, 0.9941, 0.5765], ["O", 0.7538, 0.9835, 0.873], ["O", 0.2263, 0.5398, 0.9521], ["O", 0.6212, 0.8768, 0.9214], ["O", 0.0096, 0.78, 0.495], ["O", 0.1781, 0.1269, 0.4683], ["O", 0.9102, 0.0126, 0.6964], ["O", 0.7769, 0.406, 0.6902], ["Al", 0.9069, 0.3956, 0.5243], ["O", 0.144, 0.8884, 0.6785], ["O", 0.3073, 0.7736, 0.4808], ["O", 0.2169, 0.4031, 0.8311], ["O", 0.6183, 0.5507, 0.7032], ["O", 0.3681, 0.1458, 0.6828], ["O", 0.3884, 0.4835, 0.8866], ["O", 0.1469, 0.8614, 0.832], ["O", 0.7713, 0.8446, 0.4917], ["O", 0.5429, 0.5946, 0.8134], ["Al", 0.2747, 0.0001, 0.675], ["O", 0.5934, 0.2386, 0.8689], ["Al", 0.9784, 0.5798, 0.6696], ["O", 0.3811, 0.8991, 0.6933], ["Al", 0.6303, 0.4155, 0.6732], ["O", 0.7609, 0.1821, 0.7202], ["Al", 0.1309, 0.0956, 0.5997], ["O", 0.4992, 0.665, 0.6176], ["O", 0.8778, 0.9099, 0.9702], ["Al", 0.6168, 0.0211, 0.613], ["O", 0.4131, 0.6421, 0.5467], ["O", 0.7386, 0.0147, 0.6489], ["Al", 0.6211, 0.7182, 0.9231], ["O", 0.4378, 0.346, 0.8168], ["O", 0.8442, 0.6198, 0.8566], ["O", 0.7665, 0.5956, 0.7827], ["O", 0.262, 0.0266, 0.6216], ["O", 0.617, 0.6029, 0.8865], ["O", 0.0354, 0.3933, 0.5569], ["O", 0.0028, 0.4519, 0.8924], ["Al", 0.0433, 0.6394, 0.5079], ["Al", 0.8676, 0.2823, 0.6976], ["O", 0.3417, 0.274, 0.4891], ["O", 0.6033, 0.9485, 0.7196], ["O", 0.2937, 0.2905, 0.9133], ["O", 0.0101, 0.6894, 0.9402], ["Al", 0.138, 0.7536, 0.6541], ["Al", 0.0915, 0.4853, 0.8481], ["Al", 0.1549, 0.6529, 0.9233], ["Al", 0.2262, 0.7546, 0.8547], ["Al", 0.4904, 0.3259, 0.4988], ["Al", 0.3352, 0.3332, 0.8605], ["O", 0.6338, 0.4492, 0.6204], ["O", 0.8956, 0.23, 0.6461], ["O", 0.7848, 0.7546, 0.9211], ["O", 0.9519, 0.5154, 0.4918], ["Al", 0.4979, 0.1828, 0.8288], ["O", 0.3662, 0.7124, 0.8356], ["Al", 0.9148, 0.8769, 0.517], ["O", 0.661, 0.3893, 0.7595], ["Al", 0.2783, 0.1428, 0.513], ["Al", 0.0954, 0.5272, 0.5802], ["O", 0.5147, 0.3221, 0.6808]]}, "structure_after_r2scan": {"lattice_angstrom": [[11.336, 0.0, 0.0], [0.0, 11.336, 0.0], [0.0, 0.0, 32.146]], "sites_fractional": [["Ga", 0.0304, 0.019, 0.4559], ["Ga", 0.251, 0.2249, 0.4388], ["Ga", 0.0051, 0.5014, 0.4347], ["Ga", 0.2162, 0.7217, 0.4362], ["Ga", 0.5399, 0.0384, 0.4442], ["Ga", 0.7426, 0.2525, 0.4428], ["Ga", 0.5251, 0.5169, 0.4325], ["Ga", 0.7251, 0.7404, 0.4462], ["As", 0.1272, 0.362, 0.3977], ["As", 0.3841, 0.116, 0.3956], ["As", 0.1164, 0.8809, 0.4004], ["As", 0.3724, 0.6237, 0.3953], ["As", 0.638, 0.3791, 0.3924], ["As", 0.88, 0.1215, 0.4044], ["As", 0.627, 0.8815, 0.3993], ["As", 0.8667, 0.6304, 0.3991], ["Ga", 0.9937, 0.2422, 0.3542], ["Ga", 0.2466, 0.994, 0.3537], ["Ga", 0.9969, 0.7548, 0.3546], ["Ga", 0.2505, 0.4962, 0.3527], ["Ga", 0.5024, 0.2522, 0.3524], ["Ga", 0.7571, 0.0022, 0.3549], ["Ga", 0.499, 0.7536, 0.3536], ["Ga", 0.7561, 0.5074, 0.3506], ["As", 0.125, 0.125, 0.3086], ["As", 0.375, 0.375, 0.3086], ["As", 0.125, 0.625, 0.3086], ["As", 0.375, 0.875, 0.3086], ["As", 0.625, 0.125, 0.3086], ["As", 0.875, 0.375, 0.3086], ["As", 0.625, 0.625, 0.3086], ["As", 0.875, 0.875, 0.3086], ["Ga", 0.0, 0.0, 0.2645], ["Ga", 0.25, 0.25, 0.2645], ["Ga", 0.0, 0.5, 0.2645], ["Ga", 0.25, 0.75, 0.2645], ["Ga", 0.5, 0.0, 0.2645], ["Ga", 0.75, 0.25, 0.2645], ["Ga", 0.5, 0.5, 0.2645], ["Ga", 0.75, 0.75, 0.2645], ["As", 0.125, 0.375, 0.2204], ["As", 0.375, 0.125, 0.2204], ["As", 0.125, 0.875, 0.2204], ["As", 0.375, 0.625, 0.2204], ["As", 0.625, 0.375, 0.2204], ["As", 0.875, 0.125, 0.2204], ["As", 0.625, 0.875, 0.2204], ["As", 0.875, 0.625, 0.2204], ["Ga", 0.0, 0.25, 0.1763], ["Ga", 0.25, 0.0, 0.1763], ["Ga", 0.0, 0.75, 0.1763], ["Ga", 0.25, 0.5, 0.1763], ["Ga", 0.5, 0.25, 0.1763], ["Ga", 0.75, 0.0, 0.1763], ["Ga", 0.5, 0.75, 0.1763], ["Ga", 0.75, 0.5, 0.1763], ["As", 0.125, 0.125, 0.1322], ["As", 0.375, 0.375, 0.1322], ["As", 0.125, 0.625, 0.1322], ["As", 0.375, 0.875, 0.1322], ["As", 0.625, 0.125, 0.1322], ["As", 0.875, 0.375, 0.1322], ["As", 0.625, 0.625, 0.1322], ["As", 0.875, 0.875, 0.1322], ["Ga", 0.0033, 0.9949, 0.0869], ["Ga", 0.2491, 0.2492, 0.0891], ["Ga", 0.9964, 0.5046, 0.0873], ["Ga", 0.2435, 0.7552, 0.0869], ["Ga", 0.4977, 0.0025, 0.0885], ["Ga", 0.7465, 0.2539, 0.0865], ["Ga", 0.5057, 0.4937, 0.0864], ["Ga", 0.7546, 0.7459, 0.0895], ["As", 0.1207, 0.3752, 0.0462], ["As", 0.3591, 0.1142, 0.0449], ["As", 0.1169, 0.8686, 0.0357], ["As", 0.3793, 0.6319, 0.0468], ["As", 0.6218, 0.367, 0.0351], ["As", 0.8816, 0.1304, 0.0467], ["As", 0.6365, 0.8793, 0.0494], ["As", 0.8688, 0.6269, 0.0391], ["Ga", 0.0152, 0.2363, 0.0009], ["Ga", 0.2143, 0.0232, 0.9933], ["Ga", 0.9618, 0.7692, 0.99], ["Ga", 0.2674, 0.487, 0.0104], ["Ga", 0.463, 0.2435, 0.9979], ["Ga", 0.7742, 0.9932, 0.0057], ["Ga", 0.5156, 0.7521, 0.0075], ["Ga", 0.7247, 0.526, 0.9937], ["O", 0.5318, 0.114, 0.6177], ["O", 0.9407, 0.75, 0.8014], ["O", 0.479, 0.8851, 0.6077], ["Al", 0.4585, 0.7494, 0.5778], ["O", 0.2237, 0.4611, 0.6083], ["Al", 0.213, 0.4699, 0.699], ["O", 0.1533, 0.0654, 0.7016], ["Si", 0.8823, 0.6871, 0.5953], ["O", 0.614, 0.6433, 0.9773], ["Al", 0.0094, 0.4314, 0.7533], ["Al", 0.6265, 0.5666, 0.601], ["O", 0.9594, 0.2979, 0.735], ["O", 0.3795, 0.3835, 0.9836], ["Al", 0.2438, 0.1896, 0.7103], ["O", 0.9802, 0.0012, 0.6123], ["Al", 0.8885, 0.6124, 0.8071], ["O", 0.7293, 0.9819, 0.7756], ["O", 0.396, 0.0622, 0.5456], ["O", 0.0991, 0.2178, 0.6108], ["O", 0.5854, 0.7454, 0.5445], ["O", 0.959, 0.5946, 0.5669], ["Si", 0.4656, 0.841, 0.7279], ["O", 0.3217, 0.8119, 0.5606], ["O", 0.4084, 0.4578, 0.7586], ["O", 0.9642, 0.6867, 0.6405], ["O", 0.2732, 0.2299, 0.7593], ["O", 0.6576, 0.9884, 0.5674], ["O", 0.2679, 0.9883, 0.9404], ["O", 0.6373, 0.5045, 0.5493], ["Al", 0.4495, 0.5984, 0.8747], ["Al", 0.8689, 0.6211, 0.9111], ["O", 0.0653, 0.9066, 0.7619], ["O", 0.7979, 0.2954, 0.8926], ["O", 0.4455, 0.7071, 0.9167], ["O", 0.1838, 0.039, 0.5515], ["Al", 0.3473, 0.1075, 0.9131], ["Al", 0.2849, 0.3664, 0.7806], ["O", 0.3562, 0.2551, 0.6142], ["O", 0.1677, 0.4481, 0.7506], ["O", 0.4472, 0.8762, 0.7772], ["Al", 0.5687, 0.985, 0.779], ["O", 0.3491, 0.5326, 0.681], ["O", 0.7571, 0.6376, 0.6131], ["Al", 0.3302, 0.5747, 0.6269], ["O", 0.7571, 0.1871, 0.8183], ["O", 0.922, 0.3012, 0.9617], ["Al", 0.667, 0.3559, 0.5676], ["O", 0.5722, 0.2496, 0.5411], ["O", 0.1231, 0.1439, 0.9787], ["Al", 0.8727, 0.0398, 0.646], ["O", 0.3507, 0.1496, 0.859], ["O", 0.9905, 0.4894, 0.8047], ["O", 0.2359, 0.6921, 0.6243], ["Si", 0.442, 0.1908, 0.6472], ["Al", 0.2795, 0.6943, 0.5274], ["O", 0.8197, 0.3273, 0.5715], ["Al", 0.5352, 0.9868, 0.95], ["Al", 0.5806, 0.9083, 0.8691], ["O", 0.9486, 0.9946, 0.5021], ["Al", 0.7647, 0.8976, 0.9254], ["Al", 0.4766, 0.7263, 0.8035], ["Si", 0.0187, 0.8698, 0.8067], ["O", 0.5825, 0.7795, 0.8384], ["O", 0.1626, 0.5942, 0.5396], ["O", 0.4767, 0.6978, 0.7408], ["Al", 0.7972, 0.0205, 0.8254], ["O", 0.6605, 0.4003, 0.837], ["O", 0.8148, 0.4943, 0.9402], ["O", 0.4647, 0.1335, 0.9535], ["O", 0.9411, 0.977, 0.8257], ["Al", 0.68, 0.5589, 0.8402], ["O", 0.8074, 0.3045, 0.4897], ["Al", 0.7395, 0.4821, 0.7359], ["Al", 0.4596, 0.5531, 0.7195], ["O", 0.1349, 0.5978, 0.8701], ["Si", 0.8861, 0.3725, 0.9217], ["Al", 0.5491, 0.091, 0.5471], ["O", 0.2277, 0.7605, 0.9127], ["O", 0.9044, 0.527, 0.7224], ["O", 0.986, 0.4376, 0.6329], ["Al", 0.317, 0.4091, 0.9345], ["Si", 0.7002, 0.2744, 0.8571], ["O", 0.6879, 0.0239, 0.9588], ["Al", 0.9528, 0.3017, 0.6065], ["O", 0.1227, 0.598, 0.4551], ["O", 0.5663, 0.9924, 0.4988], ["O", 0.5453, 0.0114, 0.8317], ["Al", 0.047, 0.9546, 0.7134], ["O", 0.4991, 0.4432, 0.4842], ["Al", 0.6783, 0.212, 0.7672], ["Al", 0.5295, 0.4187, 0.796], ["O", 0.8685, 0.8082, 0.5701], ["O", 0.2107, 0.3223, 0.68], ["O", 0.6082, 0.6331, 0.465], ["Al", 0.5459, 0.5871, 0.5147], ["Al", 0.6462, 0.8785, 0.5263], ["O", 0.5414, 0.1437, 0.7749], ["Al", 0.7418, 0.9953, 0.716], ["Al", 0.357, 0.8455, 0.9288], ["Al", 0.2186, 0.3102, 0.6247], ["O", 0.4459, 0.963, 0.9011], ["O", 0.4426, 0.8732, 0.9772], ["O", 0.1111, 0.5819, 0.6854], ["O", 0.5846, 0.1981, 0.4585], ["Al", 0.3249, 0.9556, 0.5789], ["O", 0.7412, 0.9611, 0.8734], ["O", 0.2173, 0.5212, 0.9536], ["O", 0.611, 0.8565, 0.923], ["O", 0.9931, 0.7549, 0.4947], ["O", 0.17, 0.1103, 0.4701], ["O", 0.899, 0.9867, 0.6992], ["O", 0.764, 0.3774, 0.6914], ["Al", 0.9025, 0.374, 0.5237], ["O", 0.1277, 0.8565, 0.6805], ["O", 0.2828, 0.773, 0.4822], ["O", 0.2048, 0.3763, 0.8321], ["O", 0.6031, 0.5194, 0.7024], ["O", 0.3585, 0.1136, 0.6799], ["O", 0.3771, 0.4609, 0.8876], ["O", 0.1319, 0.8385, 0.8353], ["O", 0.7606, 0.831, 0.4935], ["O", 0.5297, 0.5694, 0.8155], ["Al", 0.2582, 0.9654, 0.6759], ["O", 0.5813, 0.2113, 0.8701], ["Al", 0.963, 0.5457, 0.6707], ["O", 0.3652, 0.8688, 0.6959], ["Al", 0.621, 0.3854, 0.6715], ["O", 0.7488, 0.1557, 0.7225], ["Al", 0.1121, 0.0627, 0.599], ["O", 0.4816, 0.6241, 0.6144], ["O", 0.8703, 0.8951, 0.9702], ["Al", 0.6023, 0.9756, 0.6197], ["O", 0.4094, 0.6171, 0.5386], ["O", 0.7223, 0.9875, 0.6551], ["Al", 0.611, 0.6979, 0.9243], ["O", 0.4251, 0.3195, 0.8182], ["O", 0.8307, 0.593, 0.8583], ["O", 0.7526, 0.5681, 0.7841], ["O", 0.2401, 0.9918, 0.6227], ["O", 0.6053, 0.5796, 0.8888], ["O", 0.0289, 0.3673, 0.5571], ["O", 0.9924, 0.4263, 0.8933], ["Al", 0.0399, 0.6179, 0.5059], ["Al", 0.8553, 0.2543, 0.699], ["O", 0.3467, 0.2358, 0.4904], ["O", 0.5877, 0.9212, 0.7215], ["O", 0.2842, 0.2697, 0.9154], ["O", 0.9995, 0.6704, 0.941], ["Al", 0.1203, 0.7208, 0.6566], ["Al", 0.0814, 0.4614, 0.8495], ["Al", 0.144, 0.6323, 0.9248], ["Al", 0.2146, 0.7322, 0.8566], ["Al", 0.4966, 0.2905, 0.4926], ["Al", 0.3235, 0.3098, 0.8623], ["O", 0.6277, 0.4155, 0.6182], ["O", 0.882, 0.2011, 0.6475], ["O", 0.7753, 0.7352, 0.922], ["O", 0.9539, 0.4906, 0.4907], ["Al", 0.4839, 0.1568, 0.8303], ["O", 0.3537, 0.6889, 0.8375], ["Al", 0.9052, 0.8547, 0.5183], ["O", 0.6463, 0.364, 0.7612], ["Al", 0.2691, 0.1123, 0.5153], ["Al", 0.088, 0.5016, 0.579], ["O", 0.5148, 0.28, 0.6767]]}, "definitions": "The barrier for holes is the channel's valence edge less the insulator's, and that for electrons is the insulator's conduction edge less the channel's. By our own rule, the glass's valence edge passes over one filled level for every 20 anions, which in oxides usually puts it 0.2 to 0.7 eV under the highest, and with nitrogen can put it further. Its conduction edge passes over up to as many empty levels that are spread over fewer than ten atoms.", "run_times": ["r²SCAN and HSE06 on the channel's crystal in our DFT code (8 atoms): 46 s on 16 vCPUs (Intel Xeon).", "melt, quench and vibrations of the glass with PET-MAD, 6 runs (125 atoms): 2,697 to 4,099 s each on 4 vCPUs (AMD EPYC).", "r²SCAN relaxation of the glass in our DFT code, 6 runs (125 atoms): 99 to 333 s each on 16 vCPUs (AMD EPYC, Intel Xeon).", "levels of the glass in our DFT code, once with HSE06 and twice with dielectric-dependent PBE0, 6 runs (125 atoms): 133 to 356 s each on 16 vCPUs (AMD EPYC, Intel Xeon).", "melt and quench of the insulator on the channel with PET-MAD, 10 runs (253 atoms): 707 to 1,583 s each on 16 vCPUs (Intel Xeon).", "r²SCAN relaxation of the stack in our DFT code, 10 runs (253 atoms): 194 to 697 s each on 16 vCPUs (Intel Xeon)."]}